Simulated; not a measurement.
{"molecule": "TaF5(NMe3)", "what": "How pentafluoro(trimethylamine)tantalum ionises, takes up an electron and breaks into ions, in the gas", "formula": "C3H9F5NTa", "ligands": {"NMe3": "trimethylamine"}, "about": "Each species is calculated as one molecule in vacuum, in its lowest form found. Molecules are chosen to fill series, and some have never been made.", "series": ["The ions of TaF5L (L neutral), in the gas", "Ions by the loss of F from TaF5L (L neutral), in the gas", "Ions by the loss of L from TaF5L (L neutral), in the gas"], "method": {"program": "PySCF 2.15.1, with density fitting. Our own code converges most of its orbitals, by direct minimisation, moves the atoms, and does some of its sums in a faster order.", "structures": "Relaxed in ωB97X-D3(BJ) and def2-TZVP (def2-SVP on C and H past 12 atoms), with core potentials beyond Kr, and with diffuse s and p functions for an anion. Differences of its forces gave the harmonic vibrations. Hirshfeld's charges and spins rest on spherical, spin-restricted Hartree–Fock atoms in their ground configurations, with fractional fillings.", "search": "A neutral's shapes, conformers and spins were searched with the learned potential OrbMol-v2, and then with DFT. Each ion was relaxed in its likely spins, first in def2-SVP, from the neutral's structure, from forms that the potential proposed and, with up to 8 atoms, from stretched and bent ones. It's the lowest form that any start reached, even if its bonds changed. Other isomers weren't searched for, and may lie lower.", "energies": "Differences of single points on those structures, with all electrons and scalar relativity (X2C), in x2c-TZVPPall with diffuse s, p and d functions (on H, x2c-TZVPall with a diffuse s). Each electronic state is the lowest found in ωB97X-D3(BJ), and the other methods start from it. Open shells are unrestricted, and so is a singlet where that was found to lower it. The main method is ωB97M-V, whose VV10 term is added after convergence, and B2GP-PLYP is a double hybrid. Each species has the spin that is lowest in ωB97M-V, unless all three other functionals put another lower. PBE0, and r²SCAN more so, tend to spread a hole or an extra electron too widely, which makes such ions too stable. An anion counts only if it holds its electron, in ωB97M-V and at its own structure, since the energy of one that doesn't depends on the basis.", "shared_terms": "Every method's value includes the same spin–orbit shift, from two-component X2C with Boettger's screening, in a split-valence basis, with 30% exact and 70% non-collinear Slater exchange, whose spin part is scaled where a transition metal's spin would otherwise change. In tests that scaling itself lowered a state by up to 0.14 eV (2% of an ionisation energy), and which states had it isn't recorded. The shift can also miss much of a degenerate level's lowering, which matters most in small radicals of heavy metals. Adiabatic values and thresholds are for 0 K, with the same unscaled zero-point energies. Vertical ones have none. An affinity is positive where the anion lies below the neutral.", "neutrals_whose_search_was_refined_in_PBE0-D3(BJ)_in_dft": ["TaF5(NMe3)", "TaF5", "NMe3"]}, "checks_against_measurements": ["On 24 measured vertical ionisation energies of transition metals' compounds (d⁰ and d¹⁰ halides and oxides, metallocenes and two carbonyls), ωB97M-V is off by a mean of 0.22 eV (2.3%), which passes the limit of 5% that was set beforehand, as do its trends. It had no case like this one, so this counts as unchecked.", "On 23 measured adiabatic ionisation energies of transition metals' compounds (small oxides, carbonyls, Cp compounds and three monofluorides), ωB97M-V is off by a mean of 0.22 eV (2.9%), which passes the limit of 5% that was set beforehand, as do its trends. It had no case like this one, so this counts as unchecked.", "On 36 measured adiabatic electron affinities of transition metals' compounds (mostly oxides and carbonyls, with only two halides), ωB97M-V is off by a mean of 0.20 eV (9.8%), which passes the limit of 12% that was set beforehand, as do its trends. It had no case like this one, so this counts as unchecked.", "On 14 measured vertical detachment energies (two thirds of them of metal halides' closed-shell anions), ωB97M-V is off by a mean of 0.13 eV (2.7%), but that is too few to judge. It gave no value for 1 more. Its mean signed error is -2.0%, and its largest is 0.22 eV. Its differences between related molecules are 17% off, and 5 of the 5 that are clearly not zero have the right sign. The other methods' mean errors are PBE0-D3(BJ) 11.1% on 14, r²SCAN-D4 15.0% on 14, B2GP-PLYP-D3(BJ) 5.4% on 14, CCSD(T) 1.2% on 14.", "On 16 measured thresholds of dissociative ionisation (of halomethanes, three hydrides and three carbonyls), ωB97M-V is off by a mean of 0.25 eV (2.1%), which passes the limit of 3% that was set beforehand, as do its trends. It had no case like this one, so this counts as unchecked.", "Vertical affinities and the other thresholds have no check of their own."], "check_of_the_search": "120 of these molecules, of up to 25 atoms, were drawn at random and calculated again from other starts, with twice the search. Of 63 main-group ones, 59 kept their ionisation energies and adiabatic affinity within 0.05 eV (about 0.5% of an ionisation energy), and in 1 a value changed by over 0.2 eV or only one search found the ion. Of 57 with a transition metal, 54 kept their ionisation energies and adiabatic affinity within 0.05 eV (about 0.5% of an ionisation energy), and in none a value changed by over 0.2 eV or only one search found the ion.", "check_in_a_second_code": "Psi4 1.11 repeated ωB97M-V's single points for 56 small molecules drawn at random, from its own first guess and with no search for the electronic state. Of 99 adiabatic ionisation energies and affinities, 88 agree within 0.02 eV (about 0.2% of an ionisation energy, or 1% of an affinity), and 9 differ by over 0.1 eV. In 8 of those Psi4's total energies are the higher, as they would be if it stopped in a higher state. The median difference is 0.3 meV. ", "ionisation": {"vertical_ionisation_energy": {"eV": {"ωB97M-V": 11.38, "PBE0-D3(BJ)": 11.14, "r²SCAN-D4": 10.89, "B2GP-PLYP-D3(BJ)": 11.4}, "agreement": "They agree on its sign, and span 0.51 eV (4% of ωB97M-V's).", "of_which_eV": {"spin–orbit": -0.01}}, "adiabatic_ionisation_energy": {"the_ion_is": "loosely held pieces", "eV": {"ωB97M-V": 8.9, "PBE0-D3(BJ)": 8.6, "r²SCAN-D4": 8.55, "B2GP-PLYP-D3(BJ)": 8.95}, "agreement": "They agree on its sign, and span 0.40 eV (4% of ωB97M-V's).", "of_which_eV": {"zero-point": -0.14, "spin–orbit": -0.01}}, "the_ion's_relaxation_from_the_neutral's_structure_in_ωB97M-V_eV": -2.34, "the_orbital_that_is_emptied_in_ωB97M-V": {"percent_on": {"N 2p": 52, "H 1s": 20, "C 2p": 12, "F 2p": 6}, "rms_radius_Å": 1.8, "without_that_electron_it_is_a": "doublet"}, "notes": ["TaF5(NMe3)⁺ has 1 stretched or broken Ta–N bond (4.69 Å). Without the long bond, its pieces are TaF5 (Hirshfeld charge +0.07) and C3H9N (Hirshfeld charge +0.93).", "A spectrum is unlikely to show the adiabatic value, since that form is so unlike the neutral, and a barrier may lie between them."]}, "attachment": {"adiabatic_electron_affinity": {"eV": {"ωB97M-V": 0.52, "PBE0-D3(BJ)": 0.35, "r²SCAN-D4": 0.22, "B2GP-PLYP-D3(BJ)": 0.36}, "agreement": "They agree on its sign, and span 0.30 eV (58% of ωB97M-V's).", "of_which_eV": {"zero-point": 0.09, "spin–orbit": 0.05}}, "anion's_vertical_detachment_energy": {"eV": {"ωB97M-V": 1.26, "PBE0-D3(BJ)": 1.11, "r²SCAN-D4": 0.93, "B2GP-PLYP-D3(BJ)": 1.07}, "agreement": "They agree on its sign, and span 0.33 eV (26% of ωB97M-V's).", "of_which_eV": {"spin–orbit": 0.08}}, "the_extra_electron's_orbital_in_the_relaxed_anion_in_ωB97M-V": {"percent_on": {"Ta 5d": 73, "F 2p": 18, "beyond the free atoms' filled and partly filled shells": 9}, "rms_radius_Å": 1.4, "without_that_electron_it_is_a": "singlet"}, "notes": ["At the neutral's structure, TaF5(NMe3)⁻ isn't bound in these calculations, so no vertical affinity is given.", "With its dipole of 5.5 D in ωB97M-V, the neutral may hold an electron very weakly at its own structure, farther out than these bases reach."]}, "breaking": {"a_threshold_is": "The least energy that an electron has to bring, for two parts at rest in their lowest forms. An ion can appear later than that, since no barrier or rate of breaking is calculated, and attachment happens only at the molecule's resonances, which aren't calculated either. A negative threshold means that the step gives out energy. To break a bond into neutrals or an ion pair, an electron usually has to excite the molecule first, which can take several eV more than the energy given. Only the breaks that are listed were calculated, and another, such as one within a ligand or the loss of H2 or HX, may need less.", "breaks": [{"parts": [{"species": "TaF4(NMe3)", "name": "tetrafluoro(trimethylamine)tantalum", "spins": {"TaF4(NMe3)": "doublet", "TaF4(NMe3)⁺": "singlet", "TaF4(NMe3)⁻": "singlet"}, "in_ωB97M-V_eV": {"adiabatic ionisation energy": 6.16, "adiabatic electron affinity, to TaF4(NMe3)⁻ (as loosely held pieces)": 0.93}, "notes": ["TaF4(NMe3)⁻ has 1 stretched or broken Ta–N bond (5.12 Å). Without the long bond, its pieces are TaF4 (Hirshfeld charge -0.91) and C3H9N (Hirshfeld charge -0.09).", "In the search's def2-SVP, the lowest form with the neutral's bonds is a singlet 0.2 eV higher, which may not be a minimum."]}, {"species": "F", "name": "fluorine atom", "spins": {"F": "doublet", "F⁺": "triplet", "F⁻": "singlet"}, "in_ωB97M-V_eV": {"adiabatic ionisation energy": 17.43, "adiabatic electron affinity": 3.34}}], "thresholds": [{"bond dissociation energy at 0 K": "TaF5(NMe3) → TaF4(NMe3) + F", "eV": {"ωB97M-V": 6.22, "PBE0-D3(BJ)": 6.1, "r²SCAN-D4": 6.35, "B2GP-PLYP-D3(BJ)": 6.3}, "agreement": "They agree on its sign, and span 0.25 eV (4% of ωB97M-V's).", "of_which_eV": {"zero-point": -0.1, "spin–orbit": -0.02}}, {"dissociative ionisation": "e⁻ + TaF5(NMe3) → TaF4(NMe3)⁺ + F + 2 e⁻", "eV": {"ωB97M-V": 12.38, "PBE0-D3(BJ)": 12.17, "r²SCAN-D4": 12.35, "B2GP-PLYP-D3(BJ)": 12.34}, "agreement": "They agree on its sign, and span 0.21 eV (2% of ωB97M-V's).", "of_which_eV": {"zero-point": -0.07, "spin–orbit": -0.03}, "dissociation_energy_of_TaF5(NMe3)⁺_into_these_in_ωB97M-V_eV": 3.48}, {"dissociative ionisation": "e⁻ + TaF5(NMe3) → TaF4(NMe3) + F⁺ + 2 e⁻", "eV": {"ωB97M-V": 23.65, "PBE0-D3(BJ)": 23.53, "r²SCAN-D4": 23.88, "B2GP-PLYP-D3(BJ)": 23.67}, "agreement": "They agree on its sign, and span 0.35 eV (1% of ωB97M-V's).", "of_which_eV": {"zero-point": -0.1, "spin–orbit": -0.02}, "dissociation_energy_of_TaF5(NMe3)⁺_into_these_in_ωB97M-V_eV": 14.75}, {"dissociative attachment": "e⁻ + TaF5(NMe3) → TaF4(NMe3)⁻ (as loosely held pieces) + F", "eV": {"ωB97M-V": 5.3, "PBE0-D3(BJ)": 5.3, "r²SCAN-D4": 5.64, "B2GP-PLYP-D3(BJ)": 5.48}, "agreement": "They agree on its sign, and span 0.34 eV (6% of ωB97M-V's).", "of_which_eV": {"zero-point": -0.2, "spin–orbit": 0.0}, "dissociation_energy_of_TaF5(NMe3)⁻_into_these_in_ωB97M-V_eV": 5.82}, {"dissociative attachment": "e⁻ + TaF5(NMe3) → TaF4(NMe3) + F⁻", "eV": {"ωB97M-V": 2.89, "PBE0-D3(BJ)": 2.88, "r²SCAN-D4": 3.07, "B2GP-PLYP-D3(BJ)": 2.95}, "agreement": "They agree on its sign, and span 0.19 eV (7% of ωB97M-V's).", "of_which_eV": {"zero-point": -0.1, "spin–orbit": -0.02}, "dissociation_energy_of_TaF5(NMe3)⁻_into_these_in_ωB97M-V_eV": 3.41}, {"ion pair": "e⁻ + TaF5(NMe3) → TaF4(NMe3)⁺ + F⁻ + e⁻", "eV": {"ωB97M-V": 9.05, "PBE0-D3(BJ)": 8.95, "r²SCAN-D4": 9.06, "B2GP-PLYP-D3(BJ)": 8.99}, "agreement": "They agree on its sign, and span 0.11 eV (1% of ωB97M-V's).", "of_which_eV": {"zero-point": -0.07, "spin–orbit": -0.03}}]}, {"parts": [{"species": "TaF5", "name": "tantalum pentafluoride", "spins": {"TaF5": "singlet", "TaF5⁺": "doublet", "TaF5⁻": "doublet"}, "in_ωB97M-V_eV": {"adiabatic ionisation energy": 13.36, "adiabatic electron affinity": 1.2}}, {"species": "NMe3", "name": "trimethylamine", "spins": {"NMe3": "singlet", "NMe3⁺": "doublet"}, "in_ωB97M-V_eV": {"adiabatic ionisation energy": 7.72}, "notes": ["No form of NMe3⁻ was found that holds its electron and lies less than 1 eV above NMe3, in ωB97X-D3(BJ) and without zero-point energy."]}], "thresholds": [{"bond dissociation energy at 0 K": "TaF5(NMe3) → TaF5 + NMe3", "eV": {"ωB97M-V": 1.48, "PBE0-D3(BJ)": 1.33, "r²SCAN-D4": 1.38, "B2GP-PLYP-D3(BJ)": 1.55}, "agreement": "They agree on its sign, and span 0.22 eV (15% of ωB97M-V's).", "of_which_eV": {"zero-point": -0.12, "spin–orbit": -0.02}}, {"dissociative ionisation": "e⁻ + TaF5(NMe3) → TaF5⁺ + NMe3 + 2 e⁻", "eV": {"ωB97M-V": 14.84, "PBE0-D3(BJ)": 14.59, "r²SCAN-D4": 14.7, "B2GP-PLYP-D3(BJ)": 14.94}, "agreement": "They agree on its sign, and span 0.35 eV (2% of ωB97M-V's).", "of_which_eV": {"zero-point": -0.15, "spin–orbit": -0.05}, "dissociation_energy_of_TaF5(NMe3)⁺_into_these_in_ωB97M-V_eV": 5.94}, {"dissociative ionisation": "e⁻ + TaF5(NMe3) → TaF5 + NMe3⁺ + 2 e⁻", "eV": {"ωB97M-V": 9.2, "PBE0-D3(BJ)": 8.89, "r²SCAN-D4": 8.84, "B2GP-PLYP-D3(BJ)": 9.26}, "agreement": "They agree on its sign, and span 0.42 eV (5% of ωB97M-V's).", "of_which_eV": {"zero-point": -0.16, "spin–orbit": -0.02}, "dissociation_energy_of_TaF5(NMe3)⁺_into_these_in_ωB97M-V_eV": 0.3}, {"dissociative attachment": "e⁻ + TaF5(NMe3) → TaF5⁻ + NMe3", "eV": {"ωB97M-V": 0.28, "PBE0-D3(BJ)": 0.23, "r²SCAN-D4": 0.34, "B2GP-PLYP-D3(BJ)": 0.45}, "agreement": "They agree on its sign, and span 0.22 eV (79% of ωB97M-V's).", "of_which_eV": {"zero-point": -0.17, "spin–orbit": 0.0}, "dissociation_energy_of_TaF5(NMe3)⁻_into_these_in_ωB97M-V_eV": 0.8}, {"ion pair": "e⁻ + TaF5(NMe3) → TaF5⁻ + NMe3⁺ + e⁻", "eV": {"ωB97M-V": 8.0, "PBE0-D3(BJ)": 7.79, "r²SCAN-D4": 7.81, "B2GP-PLYP-D3(BJ)": 8.15}, "agreement": "They agree on its sign, and span 0.36 eV (5% of ωB97M-V's).", "of_which_eV": {"zero-point": -0.22, "spin–orbit": 0.0}}]}], "notes": ["In ωB97M-V the lowest dissociative ionisation here is e⁻ + TaF5(NMe3) → TaF5 + NMe3⁺ + 2 e⁻, at 9.20 eV. It's the lowest in the other methods too.", "In ωB97M-V the lowest dissociative attachment here is e⁻ + TaF5(NMe3) → TaF5⁻ + NMe3, at 0.28 eV. It's the lowest in the other methods too."]}, "structures": [{"species": "TaF5(NMe3)", "spin": "singlet", "in_ωB97X-D3(BJ)": {"parts": [{"part": "Ta", "count": 1, "Hirshfeld_charge_e": 0.87}, {"part": "F", "count": 4, "distances_Å": {"Ta–F": 1.893}, "Hirshfeld_charge_e": -0.23}, {"part": "F", "count": 1, "distances_Å": {"Ta–F": 1.862}, "Hirshfeld_charge_e": -0.21}, {"part": "NMe3", "count": 1, "distances_Å": {"Ta–N": 2.357}, "Hirshfeld_charge_e": 0.28}], "angles_degrees": {"F–Ta–F": [88, 89, 91, 96, 97, 166], "F–Ta–N": [81, 82, 85, 86, 176]}, "zero_point_energy_eV": 3.717, "atoms_Å": "Ta 0.000 0.000 0.000; F -0.808 1.537 -0.754; F 0.938 1.117 1.203; F 1.350 -0.159 -1.273; F -1.242 -1.130 -0.875; F 0.511 -1.464 1.080; C -1.934 -0.957 2.359; N -1.802 0.243 1.500; C -3.070 0.420 0.747; C -1.602 1.434 2.358; H -2.808 -0.848 3.022; H -1.027 -1.083 2.962; H -2.062 -1.846 1.728; H -2.994 1.305 0.105; H -3.253 -0.462 0.123; H -3.904 0.550 1.457; H -2.479 1.574 3.012; H -1.471 2.321 1.726; H -0.703 1.303 2.972"}}, {"species": "TaF5(NMe3)⁺", "spin": "doublet", "⟨S²⟩_in_ωB97M-V": 0.75, "starts_relaxed": {"by the learned potential": 22, "by DFT": 3}, "in_ωB97X-D3(BJ)": {"parts": [{"part": "Ta", "count": 1, "Hirshfeld_charge_e": 1.06, "Hirshfeld_spin": 0.0}, {"part": "F", "count": 2, "distances_Å": {"Ta–F": 1.841}, "Hirshfeld_charge_e": -0.18, "Hirshfeld_spin": 0.0}, {"part": "F", "count": 2, "distances_Å": {"Ta–F": 1.853}, "Hirshfeld_charge_e": -0.19, "Hirshfeld_spin": 0.0}, {"part": "F", "count": 1, "distances_Å": {"Ta–F": 1.929}, "Hirshfeld_charge_e": -0.25, "Hirshfeld_spin": 0.0}, {"part": "NMe3", "count": 1, "distances_Å": {"Ta–N": 4.69}, "Hirshfeld_charge_e": 0.93, "Hirshfeld_spin": 1.0}], "angles_degrees": {"F–Ta–F": [86, 88, 89, 91, 93, 120, 177], "F–Ta–N": [14, 72, 94, 97, 163]}, "zero_point_energy_eV": 3.582, "atoms_Å": "Ta 0.000 0.000 0.000; F 1.761 -0.516 -0.150; F -1.008 -0.553 1.453; F -0.597 -1.432 -1.011; F 0.576 1.451 1.133; F -0.687 1.239 -1.174; C 0.000 3.984 2.928; N 0.814 2.962 3.543; C 0.187 1.877 4.260; C 2.244 2.970 3.349; H -1.054 3.848 3.197; H 0.128 3.909 1.834; H 0.361 4.974 3.253; H 0.945 1.205 4.678; H -0.446 2.295 5.061; H -0.465 1.328 3.557; H 2.561 3.911 2.884; H 2.500 2.121 2.689; H 2.743 2.822 4.319"}}, {"species": "TaF5(NMe3)⁻", "spin": "doublet", "⟨S²⟩_in_ωB97M-V": 0.75, "starts_relaxed": {"by the learned potential": 22, "by DFT": 2}, "in_ωB97X-D3(BJ)": {"parts": [{"part": "Ta", "count": 1, "Hirshfeld_charge_e": 0.55, "Hirshfeld_spin": 0.79}, {"part": "F", "count": 1, "distances_Å": {"Ta–F": 1.945}, "Hirshfeld_charge_e": -0.28, "Hirshfeld_spin": 0.0}, {"part": "F", "count": 2, "distances_Å": {"Ta–F": 2.015}, "Hirshfeld_charge_e": -0.36, "Hirshfeld_spin": 0.06}, {"part": "F", "count": 1, "distances_Å": {"Ta–F": 1.962}, "Hirshfeld_charge_e": -0.34, "Hirshfeld_spin": 0.05}, {"part": "F", "count": 1, "distances_Å": {"Ta–F": 1.935}, "Hirshfeld_charge_e": -0.28, "Hirshfeld_spin": 0.0}, {"part": "NMe3", "count": 1, "distances_Å": {"Ta–N": 2.395}, "Hirshfeld_charge_e": 0.07, "Hirshfeld_spin": 0.04}], "angles_degrees": {"F–Ta–F": [89, 90, 91, 92, 97, 100, 164, 176], "F–Ta–N": [79, 85, 87, 89, 175]}, "zero_point_energy_eV": 3.628, "atoms_Å": "Ta 0.000 0.000 0.000; F -0.781 1.669 -0.621; F 1.173 1.014 1.286; F 1.441 -0.080 -1.329; F -1.251 -1.063 -1.170; F 0.371 -1.618 0.994; C -1.912 -0.909 2.429; N -1.827 0.247 1.528; C -3.073 0.357 0.753; C -1.609 1.474 2.310; H -2.767 -0.793 3.126; H -0.978 -1.002 2.997; H -2.038 -1.824 1.836; H -3.000 1.222 0.082; H -3.190 -0.543 0.135; H -3.943 0.478 1.430; H -2.446 1.639 3.020; H -1.531 2.325 1.622; H -0.659 1.392 2.853"}}], "run_times": ["ωB97X-D3(BJ) relaxations of a neutral species, with its vibrations, and its single points in four functionals and with spin–orbit coupling, and its ions at that structure, its Hartree–Fock orbitals and its dipole in small fields, in PySCF (19 atoms): 1,487 s on 16 vCPUs (AMD EPYC).", "search over the ions' shapes, conformers and spins, with the learned potential OrbMol-v2, 4 runs (6 to 19 atoms): 24 to 139 s each on 4 vCPUs (AMD EPYC).", "ωB97X-D3(BJ) relaxations of a cation, with its vibrations, and its single points in four functionals and with spin–orbit coupling, in PySCF (19 atoms): 2,223 s on 16 vCPUs (AMD EPYC).", "ωB97X-D3(BJ) relaxations of an anion, with its vibrations, and its single points in four functionals and with spin–orbit coupling, in PySCF (19 atoms): 1,639 s on 16 vCPUs (AMD EPYC).", "search over shapes, conformers and spins, with the learned potential OrbMol-v2 (18 atoms): 85 s on 4 vCPUs (AMD EPYC).", "ωB97X-D3(BJ) relaxations of a neutral species, with its vibrations, and its single points in four functionals and with spin–orbit coupling, and its ions at that structure, its Hartree–Fock orbitals and its dipole in small fields, in PySCF, 2 runs (6 to 18 atoms): 746 to 2,119 s each on 8 vCPUs (AMD EPYC).", "ωB97X-D3(BJ) relaxations of a cation, with its vibrations, and its single points in four functionals and with spin–orbit coupling, in PySCF, 2 runs (6 to 18 atoms): 692 to 857 s each on 8 vCPUs (AMD EPYC).", "ωB97X-D3(BJ) relaxations of an anion, with its vibrations, and its single points in four functionals and with spin–orbit coupling, in PySCF, 2 runs (6 to 18 atoms): 844 to 2,933 s each on 8 vCPUs (AMD EPYC).", "ωB97X-D3(BJ) relaxations of a neutral species, with its vibrations, and its single points in four functionals and with spin–orbit coupling, and its ions at that structure, its Hartree–Fock orbitals and its dipole in small fields, in PySCF, 2 runs (1 to 13 atoms): 14 to 304 s each on 4 vCPUs (AMD EPYC).", "ωB97X-D3(BJ) relaxations of a cation, with its vibrations, and its single points in four functionals and with spin–orbit coupling, in PySCF, 2 runs (1 to 13 atoms): 10 to 242 s each on 4 vCPUs (AMD EPYC).", "ωB97X-D3(BJ) relaxations of an anion, with its vibrations, and its single points in four functionals and with spin–orbit coupling, in PySCF (1 atoms): 13 s on 4 vCPUs (AMD EPYC).", "ωB97X-D3(BJ) relaxations of an anion, in PySCF (13 atoms): 129 s on 4 vCPUs (AMD EPYC)."]}